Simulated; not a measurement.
{"step": "CH3C(CH2)CH2* → CH3C(CH)CH2* + H*", "face": "Mo₃Si(110)", "about": "Part of a network of reactions for the thermal atomic layer deposition of Mo3Si on itself. The slab was cut from the crystal at rev-vdW-DF2's lattice (a = 4.891 Å), and is 6.7 Å thick, with its lowest 44% of atoms held and Si outermost. In rev-vdW-DF2 it had the lowest surface energy of 15 endings of 5 low-index faces that aren't polar, each in its smallest cell, at chemical potentials midway between those of the film's equilibria with its two neighbouring solids. In rev-vdW-DF2's tests of this slab with Cl, CO and an adatom, a finer k-mesh than the energies' moved an energy of adsorption by up to 0.008 eV (0.5%), a wider cell (where the site was the same) by 0.005 eV (0.3%), and more held layers by 0.05 eV (3.1%), where the percentages are of those energies' mean size.", "method": "Plane-wave PAW DFT in our DFT code. rev-vdW-DF2 made the structures and vibrations, from starts that learned potentials proposed, and r²SCAN+rVV10, optB88-vdW and RPBE are single points on those structures. optB88-vdW is close kin to rev-vdW-DF2, so their agreement shows little, and RPBE has no dispersion, so it binds large fragments too weakly. A star marks what is adsorbed. Each fragment is alone in its cell on a clean face, where a film that grows is crowded and rough. Energies are electronic, with no zero-point energy unless they say so. The slab is Mo48Si24, with its lowest 32 atoms held, in a cell of 1.35 nm² by 25 Å, with a dipole correction. Its k-mesh is 2×2 shifted for structures and 3×3 shifted for energies, which are extrapolated from a Gaussian smearing of 0.2 eV. Each energy had a search for lower electronic states. rev-vdW-DF2's also tested for a magnet, and the other methods have spin only where it found one. Wavenumbers are with the slab held still, so by the reduced mass the stretch of a bond to one of its atoms is too low, by up to about half where that atom is much the lighter. Reactants and products are each at their lowest found, and apart, from runs that aren't among those timed here. Atoms count as bonded within 1.22 times the sum of their covalent radii plus 0.1 Å, and hollows of different stacking aren't told apart.", "search": "The learned potential PET-MAD began 18 scans and 40 guesses with the bonds half made, and refined the lowest, which it also tried at 24 other places. Another learned potential climbed from 32 copies of the lowest tops. DFT tried 2 of the lowest paths, and a lower one may exist. Moves between sites and conformers are taken to be faster than the step. One calculator jumped between all these structures, which is the likely cause of any warning on its trajectory's energy.", "known_errors": ["Against 15 barriers of small molecules on Ru, Rh, Ir and NiAl, derived from measurements (three are those of functionals that match molecular beams, one of them RPBE), the mean absolute error was 0.41 eV (46% of the mean size) in rev-vdW-DF2, 0.50 (55%) in r²SCAN+rVV10, 0.35 (39%) in optB88-vdW and 0.16 (18%) in RPBE. On average rev-vdW-DF2 put the 7 from the gas 0.56 eV (77%) too low, the 5 splittings on the surface 0.29 eV (31%) too low and the 3 recombinations 0.28 eV (22%) too high. In rev-vdW-DF2, 29 differences between them of over 0.2 eV (0.87 on average) were 58% off, and 86% had the right sign. So rev-vdW-DF2 missed our pass mark (0.2 eV and 25%, with differences under 50% off and 85% right in sign). RPBE met it. Trends between faces are barely tested. No measured case had a halogen, a precursor or a large ligand, or was on Mo or a silicide.", "A random 162 steps were searched again on PET-MAD alone, about three times as hard and from another seed. In rev-vdW-DF2 its top was over 0.1 eV lower (about 14% of a typical barrier) in 24, and that much higher in 11. Only 10 of the lower ones were converged saddles that lead to the products, and those were at most 0.5 eV lower.", "As a test of the program alone, VASP made r²SCAN+rVV10 single points on the same structures for 1099 steps of smaller fragments without spin. Its barriers differed from our DFT code's by a mean 0.004 eV (0.6% of their mean size), and by at most 0.03."], "outcome": "The top is a saddle that was converged on DFT's forces, with a negative curvature along its mode. DFT relaxations from its two sides gave the structures before and after it. Those could stop at 0.05 eV/Å, so either may be a shelf and no true minimum.", "top_above_the_reactants_eV": {"rev-vdW-DF2": 0.88, "r²SCAN+rVV10": 0.91, "optB88-vdW": 1.06, "RPBE": 1.15, "range": "0.27 eV, 27% of their mean size (0.18 eV without RPBE)"}, "reaction_energy_eV": {"rev-vdW-DF2": 0.21, "r²SCAN+rVV10": 0.17, "optB88-vdW": 0.35, "RPBE": 0.47, "range": "0.30 eV, 100% of their mean size (0.18 eV without RPBE)", "signs": "agree"}, "rates": {"about": "By transition-state theory, at kT/h over the highest in free energy of the top and the two sides, with no tunnelling, diffusion or count of equivalent paths. Where two fragments meet, a constant is per site, and is to be multiplied by both coverages. The adsorbate's atoms vibrate harmonically on a rigid slab, with imaginary modes and those under 50 cm⁻¹ raised to that, which understates the entropy of what is loosely bound.", "°C": [200, 300, 400], "forward": {"rev-vdW-DF2_zero_point_change_to_the_top_eV": -0.18, "rev-vdW-DF2_prefactor_over_the_top_at_300_°C_per_s": "7.2e+11", "log10_rate_constant_per_s": {"rev-vdW-DF2": [4.4, 5.7, 6.6], "r²SCAN+rVV10": [4.0, 5.4, 6.4], "optB88-vdW": [2.4, 4.1, 5.3], "RPBE": [1.5, 3.3, 4.6], "range": [2.9, 2.4, 2.0], "range_without_RPBE": [2.0, 1.6, 1.3]}}, "backward": {"rev-vdW-DF2_zero_point_change_to_the_top_eV": -0.05, "rev-vdW-DF2_prefactor_over_the_top_at_300_°C_per_s": "5.2e+12", "log10_rate_constant_per_s": {"rev-vdW-DF2": [6.0, 7.2, 8.1], "r²SCAN+rVV10": [5.2, 6.6, 7.5], "optB88-vdW": [5.6, 6.9, 7.8], "RPBE": [5.9, 7.1, 8.0], "range": [0.8, 0.6, 0.6], "range_without_RPBE": [0.8, 0.6, 0.6]}}}, "in_rev-vdW-DF2": {"apart": {"CH3C(CH2)CH2*": "C to 1 Mo; C to 1 Si", "CH3C(CH)CH2*": "C to 1 Mo and 1 Si (×2); C to 1 Mo; H to 1 Mo", "H*": "H to 3 Mo"}, "along_the_path": {"before": {"eV_against_the_top_on_the_structures_mesh": -0.6, "parting_C1–H3_Å": 1.1, "bonded": "C to 1 Mo and 1 Si (×2); C to 1 Mo; H to 1 Mo"}, "top": {"eV_against_the_top_on_the_structures_mesh": 0.0, "parting_C1–H3_Å": 1.46, "bonded": "C to 1 Mo and 1 Si (×2); H to 1 Mo (×2); C to 1 Mo"}, "after": {"eV_against_the_top_on_the_structures_mesh": -0.68, "parting_C1–H3_Å": 2.45, "bonded": "C to 1 Mo and 1 Si (×2); H to 3 Mo; C to 1 Mo; H to 1 Mo"}}, "at_the_top": {"bonds_to_the_slab_Å": {"C1–Si(s)": [1.91], "C1–Mo(s)": [2.29], "H3–Mo(s)": [1.8], "C4–Mo(s)": [2.27], "C5–Si(s)": [1.98], "C5–Mo(s)": [2.55], "H7–Mo(s)": [2.08]}, "own_bonds_Å": {"C1–C4": 1.45, "C4–C5": 1.52, "C5–H7": 1.14, "C4–C8": 1.51}, "bader_charge_e": -1.56, "bader_charges_e": {"C1": -0.8, "C4": -0.14, "C5": -0.64, "C8": 0.03}, "work_function_eV": {"clean": 4.7, "with_it": 4.25}, "d_band_centre_of_the_bonded_atoms_when_clean_eV": -0.28, "largest_move_of_a_slab_atom_Å": 0.18, "wavenumbers_cm-1": "861i 137 158 236 262 287 369 428 442 550 613 637 712 787 950 953 985 1002 1051 1122 1190 1281 1353 1387 1423 1434 1630 2483 2898 2929 2965 2967 3008", "structure_Å": "C1 0.00 0.00 1.34; H2 -0.53 -0.67 2.03; H3 -1.11 -0.25 0.44; C4 0.06 1.41 1.68; C5 1.35 2.20 1.49; H6 1.62 2.82 2.37; H7 2.25 1.49 1.45; C8 -0.81 1.92 2.81; H9 -1.00 3.00 2.70; H10 -1.78 1.41 2.83; H11 -0.30 1.76 3.78; Mo(s) -0.66 1.24 -0.46; Si(s) 1.17 -0.80 0.07; Mo(s) 2.60 1.47 -0.60; Si(s) 0.99 3.45 0.00"}}, "run_times": ["a search for a fragment's poses with the learned potential PET-MAD (83 atoms): 499 s on 16 vCPUs (AMD EPYC).", "a search for a step's saddles with the learned potential PET-MAD (83 atoms): 682 s on 16 vCPUs (AMD EPYC).", "rev-vdW-DF2 search for a saddle and its ends in our DFT code, with the learned potential PET-MAD choosing the steps (83 atoms): 538 s on 16 vCPUs (AMD EPYC).", "rev-vdW-DF2 relaxation of a slab in our DFT code (72 atoms): 31 s on 16 vCPUs (AMD EPYC).", "rev-vdW-DF2 single point on a slab in our DFT code, with a search for lower electronic states, 3 runs (72 to 83 atoms): 15 to 352 s each on 16 vCPUs (AMD EPYC).", "r²SCAN+rVV10 single point on a slab in our DFT code, with a search for lower electronic states, 2 runs (72 to 83 atoms): 108 to 425 s each on 16 vCPUs (AMD EPYC, Intel Xeon).", "optB88-vdW single point on a slab in our DFT code, with a search for lower electronic states, 2 runs (72 to 83 atoms): 43 to 67 s each on 16 vCPUs (AMD EPYC).", "RPBE single point on a slab in our DFT code, with a search for lower electronic states, 2 runs (72 to 83 atoms): 35 to 51 s each on 16 vCPUs (AMD EPYC).", "searches for saddles and their ends with a learned potential, and not DFT (83 atoms): 25 s on one shared H100.", "rev-vdW-DF2 force constants of an adsorbate by finite differences in our DFT code, 2 runs (83 atoms): 487 to 498 s each on 16 vCPUs (AMD EPYC)."]}